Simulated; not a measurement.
{"formula": "C17H15ClO5", "space_group": "P-1", "property": "Bader charges", "method": {"name": "r²SCAN+rVV10, with Bader's analysis of the density", "program": "our DFT code", "known_error": "In our tests on over 100 crystals, our DFT code's and VASP's mean charges of an element differed by 0.01 e in the median, and by about 0.3 e at most, in perchlorates, where our DFT code's match a calculation with all the electrons."}, "notes": ["Sites are numbered by element in the order of the structure's list, and are given only where an element's atoms differ by 0.05 e or more.", "A Bader charge is not an oxidation state: in a salt it's usually smaller, and in an alloy it also counts how the atoms share the space.", "Our own script averages the atoms' charges, and gives any maximum of the density on a bond between two like atoms of a non-metal or metalloid to those atoms.", "The remaining notes are on the crystal's structure and ground state.", "In a crystal of molecules, the gap in r²SCAN+rVV10 was typically 35 to 45% narrower than by G₀W₀ in our tests."], "values": {"mean_charges_e": {"C": 0.29, "H": 0.08, "O": -1.17, "Cl": -0.25}, "charges_of_unlike_sites_e": {"C1": 0.56, "C2": -0.02, "C3": -0.03, "C4": 0.45, "C5": -0.01, "C6": 0.43, "C7": 1.59, "C8": 0.56, "C9": -0.04, "C10": 1.03, "C11": -0.04, "C12": -0.05, "C13": 0.01, "C14": -0.01, "C15": 0.01, "C16": 0.03, "C17": 0.47, "H1": 0.08, "H2": 0.09, "H3": 0.07, "H4": 0.09, "H5": 0.1, "H6": 0.05, "H7": 0.07, "H8": 0.13, "H9": 0.03, "H10": 0.11, "H11": 0.09, "H12": 0.04, "H13": 0.05, "H14": 0.11, "H15": 0.04, "O1": -1.15, "O2": -1.15, "O3": -1.18, "O4": -1.15, "O5": -1.23}, "mean_basin_volumes_Å3": {"C": 9.5, "H": 6.1, "O": 15.6, "Cl": 28.0}}, "structure": {"cell": {"a": 8.035, "b": 8.916, "c": 10.522, "alpha": 85.33, "beta": 75.86, "gamma": 82.36}, "sites": [["C", "2i", 0.021, 0.2086, 0.3982], ["C", "2i", 0.0338, 0.9899, 0.7228], ["C", "2i", 0.0881, 0.8919, 0.6208], ["C", "2i", 0.0976, 0.7365, 0.9644], ["C", "2i", 0.1289, 0.0119, 0.1927], ["C", "2i", 0.1882, 0.6818, 0.4227], ["C", "2i", 0.1836, 0.9147, 0.0797], ["C", "2i", 0.189, 0.2083, 0.3147], ["C", "2i", 0.175, 0.489, 0.7852], ["C", "2i", 0.1978, 0.5887, 0.998], ["C", "2i", 0.2418, 0.111, 0.2123], ["C", "2i", 0.2443, 0.4749, 0.8961], ["C", "2i", 0.2294, 0.384, 0.6888], ["C", "2i", 0.3671, 0.3521, 0.9103], ["C", "2i", 0.3543, 0.2652, 0.7055], ["C", "2i", 0.4225, 0.2461, 0.8158], ["C", "2i", 0.4595, 0.3033, 0.2743], ["H", "2i", 0.0252, 0.2835, 0.0544], ["H", "2i", 0.1193, 0.0671, 0.7378], ["H", "2i", 0.0772, 0.5813, 0.7727], ["H", "2i", 0.1729, 0.7896, 0.8753], ["H", "2i", 0.1921, 0.5966, 0.3535], ["H", "2i", 0.2099, 0.7911, 0.3704], ["H", "2i", 0.215, 0.8946, 0.5559], ["H", "2i", 0.1761, 0.3924, 0.603], ["H", "2i", 0.2869, 0.6484, 0.4785], ["H", "2i", 0.3683, 0.1107, 0.1457], ["H", "2i", 0.4217, 0.3419, 0.9952], ["H", "2i", 0.4687, 0.3428, 0.1722], ["H", "2i", 0.4836, 0.6195, 0.6781], ["H", "2i", 0.5165, 0.1507, 0.8278], ["H", "2i", 0.4727, 0.8112, 0.7211], ["O", "2i", 0.0195, 0.6894, 0.5085], ["O", "2i", 0.0551, 0.836, 0.0685], ["O", "2i", 0.2416, 0.5672, 0.1015], ["O", "2i", 0.2841, 0.3081, 0.3445], ["O", "2i", 0.324, 0.9058, 0.0026], ["Cl", "2i", 0.4287, 0.135, 0.5849]], "relaxed_in": "r²SCAN+rVV10", "starting_structure": "a measured one from the Crystallography Open Database"}, "ground_state": {"method": "r²SCAN+rVV10", "program": "our DFT code", "energy_above_hull_meV_per_atom": 249, "magnetic_order": "none"}, "notes_on_the_results": {"notes": ["The remaining notes are on the crystal's structure and ground state.", "Its volume ends 8% smaller than in the measured structure from which it began. The calculation leaves out thermal and zero-point expansion."]}, "run_times": {"this_property": ["Our DFT code, r²SCAN+rVV10 single point with Bader charges (76 atoms, 60 k-points): 71 s on 16 vCPUs (Intel Xeon)."]}}